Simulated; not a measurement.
{"formula": "NbS2Br2", "space_group": "P-1", "property": "Seebeck coefficient against doping and temperature", "of": {"carriers": "electrons"}, "method": {"name": "Boltzmann equation at a constant relaxation time, on r²SCAN's bands with spin–orbit coupling and without rVV10", "program": "The DFT code and BoltzTraP2 26.3.1", "known_error": "In our only tests with gaps over 1 eV in r²SCAN, on three oxides and TiCoSb, whose gaps reach 2.2 eV, it fell short of all 14 measured coefficients, typically by a third."}, "notes": ["BoltzTraP2 interpolated the bands from 352 k-points that symmetry leaves distinct, and misses further points near the edges by about 1 meV.", "Each mass is that of one parabolic band with as many electrons and the same conductivity or Seebeck coefficient.", "While one sign of carrier conducts, the coefficient depends on how the relaxation time changes with energy, and not on its length. The second set of values has scattering in proportion to the density of states, which in doped crystals missed measurements by more, nearly always falling short, and sometimes had the wrong sign.", "The highest power factor is sought among the dopings of 10¹⁷ to 10²¹ per cm³ that give the coefficient the carriers' own sign, and leave the Fermi level within 0.5 eV of the gap.", "Doping only moves the Fermi level in the static crystal's bands, which is crude at 10²¹ per cm³. Phonon drag and polarons are left out, and whether the crystal can be so doped or so heated isn't calculated.", "The remaining notes are on the crystal's structure and ground state.", "The gap in r²SCAN+rVV10 is typically 20 to 30% too narrow, by our tests."], "caution": "Some of these results are doubtful; see the notes after them.", "structure": {"cell": {"a": 6.562, "b": 6.569, "c": 7.264, "alpha": 89.91, "beta": 67.38, "gamma": 60.47}, "sites": [["Nb", "2i", 0.1269, 0.1244, 0.4991], ["S", "2i", 0.1466, 0.9406, 0.1879], ["S", "2i", 0.2009, 0.7604, 0.6344], ["Br", "2i", 0.2446, 0.4179, 0.2647], ["Br", "2i", 0.348, 0.1792, 0.7353]], "relaxed_in": "r²SCAN+rVV10", "starting_structure": "a calculated one from the Materials Project"}, "values": {"net_doping_per_cm3": [1e+18, 1e+19, 1e+20, 1e+21], "seebeck_coefficient_microvolt_per_K": {"300 K": [-608, -410, -215, -53], "600 K": [-677, -479, -282, -99], "900 K": [-717, -519, -321, -130]}, "seebeck_coefficient_with_scattering_by_density_of_states_microvolt_per_K": {"300 K": [-580, -383, -191, -25], "600 K": [-645, -447, -249, -56], "900 K": [-679, -481, -283, -86]}, "seebeck_coefficient_by_axis_microvolt_per_K": {"best conducting": {"300 K": [-608, -410, -214, -54], "600 K": [-678, -480, -282, -100], "900 K": [-717, -518, -320, -128]}, "second": {"300 K": [-611, -412, -216, -44], "600 K": [-671, -473, -275, -85], "900 K": [-708, -510, -312, -120]}, "third": {"300 K": [-604, -406, -213, -83], "600 K": [-710, -512, -318, -157], "900 K": [-771, -576, -380, -195]}}, "conductivity_over_relaxation_time_1e18_per_ohm_m_s": {"300 K": [0.019, 0.19, 1.8, 15], "600 K": [0.016, 0.16, 1.6, 13], "900 K": [0.013, 0.13, 1.3, 11]}, "conductivity_over_relaxation_time_by_axis_1e18_per_ohm_m_s": {"best conducting": {"300 K": [0.039, 0.39, 3.8, 31], "600 K": [0.034, 0.33, 3.3, 27], "900 K": [0.028, 0.28, 2.7, 23]}, "second": {"300 K": [0.016, 0.16, 1.5, 12], "600 K": [0.013, 0.13, 1.3, 10], "900 K": [0.011, 0.11, 1.0, 8.3]}, "third": {"300 K": [0.0019, 0.019, 0.18, 1.7], "600 K": [0.0018, 0.018, 0.18, 1.9], "900 K": [0.0019, 0.019, 0.19, 1.9]}}, "undoped_seebeck_coefficient_microvolt_per_K": {"900 K": -434}, "undoped_seebeck_coefficient_with_scattering_by_density_of_states_microvolt_per_K": {"900 K": -728}, "undoped_seebeck_coefficient_by_axis_microvolt_per_K": {"best conducting": {"900 K": -846}, "second": {"900 K": -136}, "third": {"900 K": 282}}, "undoped_conductivity_over_relaxation_time_1e18_per_ohm_m_s": {"900 K": 0.00031}, "undoped_conductivity_over_relaxation_time_by_axis_1e18_per_ohm_m_s": {"best conducting": {"900 K": 0.00049}, "second": {"900 K": 0.00026}, "third": {"900 K": 0.00018}}, "undoped_carriers_of_each_sign_per_cm3": {"900 K": 1.6e+16}, "fermi_level_above_the_conduction_band_bottom_eV": {"300 K": [-0.13, -0.06, 0.0, 0.14], "600 K": [-0.3, -0.18, -0.05, 0.12], "900 K": [-0.5, -0.32, -0.13, 0.08]}, "conductivity_mass_in_electron_masses": {"300 K": [1.5, 1.5, 1.5, 1.9], "600 K": [1.7, 1.7, 1.8, 2.1], "900 K": [2.1, 2.1, 2.1, 2.6]}, "seebeck_mass_in_electron_masses": {"300 K": [2.4, 2.4, 2.3, 1.8], "600 K": [2.1, 2.1, 2.0, 1.8], "900 K": [1.9, 1.9, 1.9, 1.7]}, "highest_power_factor_over_relaxation_time_1e10_W_per_m_K2_s": {"300 K": 9.1, "600 K": 17, "900 K": 21}, "doping_at_that_power_factor_per_cm3": {"300 K": 2e+20, "600 K": 4e+20, "900 K": 5e+20}, "seebeck_coefficient_at_that_power_factor_microvolt_per_K": {"300 K": -168, "600 K": -173, "900 K": -182}, "gap_of_these_bands_eV": 1.7}, "ground_state": {"method": "r²SCAN+rVV10", "program": "dft", "energy_above_hull_meV_per_atom": 0, "magnetic_order": "none"}, "notes_on_the_results": {"notes": ["The bands have a gap of 1.70 eV, against a gap of 1.70 eV without spin–orbit coupling.", "Within 0.3 eV of their bottom, the conduction bands have minima at the zone-boundary point k = (0.5, 0.5, 0) (one valley). Here k is in the reciprocal axes of the conventional cell. Valleys with a barrier of under 15 meV between them count as one.", "The undoped values hang on the gap, and the coefficient above all on the assumption that electrons and holes have the same relaxation time. At 900 K they hold only for a perfect crystal, since a real one's defects can outnumber so few carriers. At 900 K the coefficient can be tens of μV/K off, since the sums count no state over 18 kT from the Fermi level. At 300 and 600 K the gap is too wide for the sums to give them.", "The values without an axis are for grains of all orientations side by side. In so low a symmetry the axes are the conductivity's principal ones, which are found anew at each doping and temperature. It can conduct under 5% as well along the third as it does at best, so the coefficient there is of little use."]}, "run_times": {"this_property": ["r²SCAN single point (10 atoms, 48 k-points): 8 s on 4 vCPUs (AMD EPYC).", "r²SCAN single point (10 atoms, 180 k-points): 9 s on 16 vCPUs (AMD EPYC).", "r²SCAN single point with band energies (10 atoms, 48 k-points, bands at 190 k-points): 9 s on 16 vCPUs (AMD EPYC).", "r²SCAN single point with band energies, 2 runs (10 atoms, 48 k-points): 11 s (bands at 30 k-points) and 15 s (bands at 60 k-points) on 4 vCPUs (AMD EPYC).", "r²SCAN+SOC single point with band energies, 2 runs (10 atoms, 48 k-points): 19 s (bands at 92 k-points) and 32 s (bands at 296 k-points) on 16 vCPUs (AMD EPYC).", "BoltzTraP2, band interpolation and Boltzmann transport (10 atoms, 9 bands, 352 irreducible k-points): 4 s on 4 vCPUs (AMD EPYC).", "BoltzTraP2, band interpolation and search for valleys (10 atoms, 9 bands, 352 irreducible k-points): 2 s on 4 vCPUs (AMD EPYC).", "Together these used 21 vCPU-minutes."]}}